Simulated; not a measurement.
{"formula": "GaCrSe3", "space_group": "P2_1/m", "property": "refractive index and optical absorption", "method": {"name": "r²SCAN+rVV10 by independent particles, moved to HSE06's gap, without excitons, local fields, phonons or spin–orbit coupling", "program": "dft", "known_error": "We have no test on magnets, and in our tests on 54 other crystals with direct gaps over 1.2 eV, it missed the refractive index measured below the gap by 3% on average."}, "notes": ["In a magnet one shift for all transitions is crude, and those within an ion's own shell, which colour many such crystals, are missing. Local fields would lower the index and the absorption most for light polarised perpendicular to its layers. In our tests on four layered semiconductors, that index less the one within the layers was 0.2 to 0.6 too high, so a large birefringence may be half the real one, and a small one many times too small or of the wrong sign.", "HSE06 can open a false gap in a magnetic chalcogenide, pnictide or intermetallic compound of V, Cr, Fe, Co or Ni that is really a metal, or make a real gap far too wide: in one of our tests three times the measured one.", "The onsets share the error of HSE06's gap. In our tests on 44 magnetic insulators of 3d metals, HSE06 missed the measured gap, mostly an edge of absorption, by 0.7 eV on average, and was usually too wide.", "The remaining notes are on the crystal's structure and ground state.", "Without a U, the gap in r²SCAN+rVV10 of a compound with moments on an open d shell can be several times too narrow.", "r²SCAN+rVV10 can choose the wrong magnetic order, or give one to a crystal that really has none."], "caution": "Some of these results are doubtful; see the notes after them.", "values": {"refractive_index_at_long_wavelengths": 2.9, "electronic_permittivity": 8.4, "refractive_index_at_589_nm": 3.51, "refractive_index_at_589_nm_by_polarisation": {"at 26° from c": 3.28, "at 33° from a": 3.61, "along b": 3.64}, "birefringence_at_long_wavelengths": 0.259, "birefringence_at_589_nm": 0.359, "abbe_number": null, "onset_of_direct_absorption_at_1_per_μm_eV": 1.86, "onset_above_band_gap_eV": 0.33, "onset_of_direct_absorption_at_10_per_μm_eV": 2.4, "direct_absorption_at_589_nm_per_μm": 5.1, "efficiency_of_an_ideal_solar_cell_0.5_μm_thick_by_direct_absorption_percent": 21.5}, "structure": {"cell": {"a": 6.293, "b": 3.725, "c": 10.079, "beta": 97.06}, "sites": [["Ga", "2e", 0.0032, 0.25, 0.2438], ["Cr", "2e", 0.5358, 0.25, 0.6633], ["Se", "2e", 0.2674, 0.25, 0.4488], ["Se", "2e", 0.6287, 0.25, 0.2134], ["Se", "2e", 0.8361, 0.25, 0.858]], "relaxed_in": "r²SCAN+rVV10", "starting_structure": "a calculated one from the Alexandria database"}, "ground_state": {"method": "r²SCAN+rVV10", "program": "dft", "energy_above_hull_meV_per_atom": 57, "magnetic_order": "antiferromagnetic"}, "notes_on_the_results": {"notes": ["Every transition is moved up by 0.48 eV, which makes the least direct gap 1.53 eV, as in HSE06. That is also its band gap.", "The transition across r²SCAN+rVV10's least direct gap is forbidden or nearly so: its Kane energy 2|p|²/m is under 0.01 eV. The first transition at that point whose mean Kane energy is 1 eV or more lies 1.23 eV higher.", "Direct absorption that is under 1 per μm, but can still matter in a thick piece, begins at the least direct gap of 1.53 eV.", "Some polarisation reaches 1 per μm at 1.80 eV, and at 1.95 eV all of them do, a spread of 0.15 eV. The first polarisation lies at 30° from a and the last at 42° from a, 72° apart.", "Up to 9 eV, the mean ε₂, smoothed by 0.1 eV, has peaks of 9.9 at 3.4 eV and 9.2 at 5.1 eV.", "Light of 589 nm lies above the direct gap, so the index there is the real part of a complex one, which we haven't tested and which can change fast with the wavelength. The mean index rises by 0.4534 from 656 to 486 nm, for an Abbe number of 5.5, which doesn't count, since the crystal absorbs at or near those wavelengths.", "Sunlight (AM1.5G) offers 28.1 mA/cm² above the band gap of 1.53 eV, of which a film 500 nm thick on a mirror, with no reflection at its front, absorbs 19.2. With only the radiative loss of a perfect absorber with that gap, a film's efficiency would be 21.5%.", "The remaining notes are on the crystal's structure and ground state.", "The crystal lies 57 meV per atom above another structure of this formula, a measured one (COD 1540345) in space group Pnma."]}, "run_times": {"this_property": ["HSE06 single point with band energies, 2 runs (20 atoms, 18 k-points, bands at 8 k-points, spin-polarised): 62 to 90 s each on 16 vCPUs (AMD EPYC).", "PBEsol+U single point, 6 runs (20 atoms, 6 k-points, spin-polarised): 9 to 13 s each on 4 vCPUs (AMD EPYC), summing to 69 s.", "PBEsol+U search for the lowest filling of the orbitals (20 atoms, 6 k-points, spin-polarised, light settings): 8 s on 4 vCPUs (AMD EPYC).", "r²SCAN+rVV10 single point with independent-particle optics (20 atoms, 84 k-points, 42-point k-mesh for the optics, 257 bands, k·p interpolation between the k-points, spin-polarised): 1.9 min on 16 vCPUs (AMD EPYC).", "r²SCAN+rVV10 single point with independent-particle optics (20 atoms, 84 k-points, 1 k-point for the optics, 50 empty bands, spin-polarised): 61 s on 16 vCPUs (AMD EPYC).", "Together these used 92 vCPU-minutes."]}}